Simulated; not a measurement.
{"formula": "Mg16Al12F", "space_group": "Cm", "property": "relaxed structure and formation energy", "method": {"name": "r²SCAN", "program": "dft", "known_error": "On alloys and other crystals with few anions or none in our tests, it missed measured formation enthalpies by 0.05 eV per atom and volumes by 1.5% on average. Its competing phases and elements may have used any of our builds. Put on one zero, their energies agreed within 0.13 meV per atom in nine of ten, but about one magnetic run in fifty ended in another state."}, "notes": ["The hull is built from a list of measured and predicted phases of these elements, in the same method. Most of those were relaxed by a learned potential and then loosely by DFT, which in a few left the potential's cell as it was.", "The states at the Fermi level are averaged over about 0.1 eV.", "A label such as Mg1 counts that element's sites, in the structure's order.", "The formation energy is relative to hcp Mg, fcc Al and F₂ molecules.", "Our list of phases has no other structure of this formula, so none was compared.", "The relaxed crystal is itself among the listed phases, one from the Materials Project."], "structure": {"cell": {"a": 10.494, "b": 14.793, "c": 9.011, "beta": 124.99}, "sites": [["Mg", "2a", 0, 0, 0], ["Mg", "2a", 0.0193, 0, 0.3639], ["Mg", "2a", 0.3124, 0, 0.0557], ["Mg", "2a", 0.5326, 0, 0.6497], ["Mg", "4b", 0.0165, 0.2968, 0.6606], ["Mg", "4b", 0.0395, 0.3631, 0.3499], ["Mg", "4b", 0.2047, 0.2003, 0.0307], ["Mg", "4b", 0.3249, 0.3301, 0.3459], ["Mg", "4b", 0.3505, 0.3375, 0.7557], ["Mg", "4b", 0.4427, 0.1466, 0.9334], ["Al", "2a", 0.6433, 0, 0.1688], ["Al", "2a", 0.8241, 0, 0.5319], ["Al", "4b", 0, 0.1905, 0.159], ["Al", "4b", 0.0924, 0.0932, 0.7123], ["Al", "4b", 0.181, 0.1873, 0.5302], ["Al", "4b", 0.238, 0.4065, 0.9859], ["Al", "4b", 0.266, 0.0923, 0.3377], ["F", "2a", 0.6322, 0, 0.5144]], "relaxed_in": "r²SCAN", "before_relaxation": {"source": "a calculated one from the Materials Project", "space_group": "Cm", "cell": {"a": 10.615, "b": 14.761, "c": 9.084, "beta": 124.9}, "sites": [["Mg", "2a", 0, 0, 0], ["Mg", "2a", 0.0238, 0, 0.3623], ["Mg", "2a", 0.3114, 0, 0.0484], ["Mg", "2a", 0.5127, 0, 0.6557], ["Mg", "4b", 0.0231, 0.2954, 0.6607], ["Mg", "4b", 0.0463, 0.3742, 0.3561], ["Mg", "4b", 0.2101, 0.1998, 0.0292], ["Mg", "4b", 0.3269, 0.3283, 0.3448], ["Mg", "4b", 0.3565, 0.3424, 0.7521], ["Mg", "4b", 0.4454, 0.1449, 0.927], ["Al", "2a", 0.6503, 0, 0.1739], ["Al", "2a", 0.8439, 0, 0.5382], ["Al", "4b", 0.0007, 0.1952, 0.154], ["Al", "4b", 0.1077, 0.0953, 0.7094], ["Al", "4b", 0.186, 0.1929, 0.5241], ["Al", "4b", 0.2419, 0.4056, 0.9872], ["Al", "4b", 0.2622, 0.0944, 0.3297], ["F", "2a", 0.5939, 0, 0.498]]}}, "values": {"formation_energy_eV_per_atom": -0.129, "energy_above_hull_meV_per_atom": 86, "cohesive_energy_eV_per_atom": 2.59, "band_gap_eV": 0.0, "states_at_fermi_level_per_eV_per_atom": 0.31, "unenhanced_sommerfeld_coefficient_mJ_per_K2_per_mol_of_atoms": 0.73, "density_g_per_cm3": 2.12, "volume_Å3_per_atom": 19.76, "magnetic_order": "none", "dimensions_of_bonding": 3, "is_polar": true, "nearest_neighbours_Å": {"Al–F": 1.93, "Mg–F": 2.01, "Al–Al": 2.67, "Mg–Al": 2.84}, "neighbours": {"Mg1": "9 Al at 3.01 to 3.53 Å and 6 Mg (3 at 3.02, 1 at 3.17 and 2 at 3.58 Å)", "Mg2": "12 Al at 3.05 to 3.31 Å and 3 Mg (1 at 3.17 and 2 at 3.18 Å)", "Mg3 and Mg5": "5 Al at 2.93 to 3.16 Å and 7 Mg at 3.01 to 3.15 Å", "Mg4": "1 F at 2.01 Å, 4 Al (2 at 2.87 and 2 at 2.93 Å) and 2 Mg at 3.02 Å", "Mg6": "1 F at 2.36 Å, 5 Al at 2.88 to 3.18 Å and 8 Mg at 3.06 to 3.63 Å", "Mg7": "5 Al at 2.87 to 3.12 Å and 8 Mg at 3.04 to 3.58 Å", "Mg8": "9 Al at 3.00 to 3.57 Å and 7 Mg at 3.01 to 3.63 Å", "Mg9 and Mg10": "5 Al at 2.84 to 3.12 Å and 7 Mg at 3.02 to 3.59 Å", "Al1, Al5 and Al6": "3 Al at 2.67 to 2.77 Å and 8 Mg at 2.84 to 3.52 Å", "Al2": "1 F at 1.93 Å, 3 Al (1 at 2.68 and 2 at 2.69 Å) and 8 Mg at 3.02 to 3.50 Å", "Al3": "3 Al (1 at 2.67, 1 at 2.71 and 1 at 2.74 Å) and 9 Mg at 2.97 to 3.48 Å [distorted icosahedron]", "Al4 and Al7": "3 Al at 2.69 to 2.76 Å and 7 Mg at 2.87 to 3.16 Å", "F": "1 Al at 1.93 Å and 3 Mg (1 at 2.01 and 2 at 2.36 Å)"}, "lowest_mixture_of_other_formulas": [{"formula": "Mg3Al2", "space_group": "P4_132", "share_of_atoms": 0.819, "formation_energy_eV_per_atom": -0.018, "structure_is_from": "OQMD"}, {"formula": "MgAl2", "space_group": "P6_3/mmc", "share_of_atoms": 0.129, "formation_energy_eV_per_atom": -0.012, "structure_is_from": "the Materials Project"}, {"formula": "MgF2", "space_group": "P4_2/mnm", "share_of_atoms": 0.052, "formation_energy_eV_per_atom": -3.835, "structure_is_from": "the Materials Project"}], "energy_above_that_mixture_meV_per_atom": 86}, "notes_on_the_results": {"notes": ["DFT reaches this structure both by itself and after a learned potential has taken the relaxation's first steps. No distortion of lower symmetry was looked for, except any that an order of spins or orbitals brings, so the crystal may be unstable against one.", "No moments survive from a start with parallel spins."]}, "run_times": {"relaxation_and_ground_state": ["The learned potential PET-MAD, first guess at the structure, which DFT may not use (29 atoms): 24 s on 4 vCPUs (AMD EPYC).", "r²SCAN single point, 5 runs (29 atoms): from 14 s (60 k-points, light settings) to 48 s (3×3×3 k-mesh, spin-polarised) on 16 vCPUs (Intel Xeon), summing to 2.5 min.", "r²SCAN relaxation, 4 runs (29 atoms): from 20 s (3×3×3 k-mesh, 5 steps) to 1.9 min (180 k-points, 6 steps) on 16 vCPUs (Intel Xeon), summing to 4.7 min.", "r²SCAN single point with band energies (29 atoms, 90 k-points, bands at 156 k-points): 99 s on 16 vCPUs (Intel Xeon).", "Together these used 2.4 vCPU-hours."]}}